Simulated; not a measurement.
{"subject": "A step of wet etching: the Si–O bond of Si(OH)F₂–OSiH₃, attacked in water by OH⁻, with 6 further water molecules", "context": "The cluster is a free molecule that stands for one site of SiO₂, with no lattice to hold it. The etchant is met in TMAH, KOH and ammonia baths. Clusters and etchants are crossed systematically, so this needn't be a workable etch, and one step's rate isn't a film's etch rate.", "cluster_smiles": "O[Si:1](F)(F)[O:2][SiH3]", "etchant_smiles": "[OH-:3]", "numbered_atoms": "1 is the centre, 2 leaves it, and 3 or an atom like it attacks. Protons on N, O, S and halogens are free to move, so the names are of the starting forms.", "total_charge": -1, "method": {"search": "A learned potential (OrbMol-v2), with a correction for the solvent that we fitted to DFT, searched at random for the complexes, intermediates and saddles, with protons passing directly or by way of the other molecules. It kept only paths on which the named etchant breaks the named bond, though a water may bind the centre too, and which leave the cluster's other bonds whole. So an attack by another of the molecules, on another bond or on a capping group may be faster. Most of that search ran on a quicker network that we taught to copy the potential, which then refined the lowest. All structures are closed shells, so no path by way of radicals, or of the solid's own electrons and holes, was searched.", "structures_and_vibrations": "B3LYP-D4 in PySCF, in a C-PCM continuum of water with SMD's radii (but at least 2 Å for metals), then converged the lowest candidates, followed each saddle downhill to both its ends by relaxations in short steps, and gave the vibrations, by differences of its forces. Its basis is def2-SVP on H to F, and def2-TZVP on heavier atoms without the main groups' f functions, with diffuse functions on N, chalcogens and halogens. Every structure, vibration and energy here is from DFT or beyond. ", "energies": "Final energies are single points by PySCF, in the def2-TZVPD basis with density fitting, in SMD's continuum of water at 25 °C, with SMD18's radii for Br and I and at least 2 Å for each metal. Elements past Kr have def2's scalar-relativistic core potentials, and there is no other relativity, no spin–orbit coupling and no counterpoise correction. The second continuum is C-PCM, with 1.2 times the van der Waals radii (1.32 Å for H, and at least 2.4 Å for metals) and no surface tensions. The values in a vacuum are on the same structures. There most ions with two or more negative charges don't bind their last electrons, which only the basis holds in. CCSD(T) is a composite estimate of its basis limit in a vacuum, with ωB97M-V's solvation energy added: Hartree–Fock in quadruple zeta, MP2's correlation extrapolated from triple and quadruple zeta (both by PySCF), and Psi4's DLPNO-CCSD(T) less its local MP2 in triple zeta, with its normal cut-offs, but for a tight one on pairs and looser ones on triples. The bases are jun-cc-pV(n+d)Z for H, B to F and Al to Cl, cc-pwCVnZ for the d block, and aug-cc-pwCVnZ less its highest diffuse shell for the heavier p block, with core potentials from Cu on. The d block's outer cores and the heavier p block's d shells are correlated, and other cores are frozen. On 14 small reactions of ours, the local approximation was 0.014 eV (0.6% of their mean size) from canonical CCSD(T) on average, and at most 0.04 eV (3%), and bound every complex a little too weakly.", "charges_and_bond_orders": "Charges, Wiberg's bond orders (both in intrinsic atomic orbitals) and frontier levels are ωB97M-V's in SMD. Atoms are numbered by their lines in that point's own structure, and angles are in degrees.", "free_energies": "A free energy adds to each method's energy the zero-point and thermal terms of a rigid rotor and harmonic oscillator, with Grimme's free-rotor entropy for soft modes, at 1 mol/L. Each state is the lowest arrangement that was found for it, with no symmetry number or entropy of conformers, so values are for one bond. Changes of conformer and of hydrogen bonds, the moves of protons away from an intermediate's centre or within the reactants' and products' complexes, and a metal's uptake of water are all taken to be fast.", "barriers_and_rates": "The barrier is the largest rise in free energy along the path, from the separate reactants, their complex, or any intermediate that is reached before that rise's top. B3LYP-D4, with estimated thermal terms, judges which minima off the path are so reached. But where such a minimum seemed deep enough to raise the barrier, and its way in lay within about 30 kJ/mol of that top, ωB97M-V at 25 °C settles it for all methods. Every method's barrier is along the path that is lowest by ωB97M-V, which needn't be its own lowest. Rates are Eyring's, with no tunnelling or recrossing. The continuum is that of pure water at 25 °C at every temperature, which is a rough stand-in for a hot or concentrated bath, and its own entropy is counted in the energy. Bringing molecules together costs a gas's entropy here, so a barrier from the separate reactants probably grows too fast with temperature, by roughly 15 kJ/mol in 100 K, and these rates give no reliable activation energy."}, "known_errors": "These calculations missed their check against measurements, in every method. On 31 measured rates of molecules in water, ωB97M-V's barriers are 13 kJ/mol (17%) off on average, which is over a hundredfold in rate. It orders 49 of 53 clearly different pairs of molecules' rates rightly, but its differences are about as far off as the measured ones are large. Against 19 etch rates of Si, Ge and their compounds, each taken as one site's barrier, it's 27 kJ/mol (30%) off, and orders only 16 of 21 clear pairs rightly, so it doesn't predict selectivities. Its 22 activation energies are 30 kJ/mol (51%) too low on average. No molecule tested an oxidation, fluoride's attack on Si, or any bond of Si or Ge but Si–O, and nothing tested HfO₂, ZrO₂, a low-k film or any III–V compound but AlN. For Si–O bonds, ωB97M-V's barriers are 13 kJ/mol (19%) too high on average for four methylsiloxanes with H₃O⁺ and OH⁻, but 30 (30%) too low against six etch rates of silica. Water's own path also runs in such a bath, so a barrier above water's doesn't mean that this etchant slows the step. In our own tests, three new searches in place of the one, with an earlier and less thorough way of following them up, moved 102 barriers by 4 kJ/mol (6%) on average, 13 of them by over 10, and by at most 26. Converging and vibrating the structures again in a triple-zeta basis on every atom moved 21 smaller cases' barriers by 1.2 kJ/mol (1.4%) on average, and by at most 4. The forces leave out the grid's response. Adding it, on a finer grid, moved 34 structures' free energies by 0.3 kJ/mol on average (0.4% of a typical barrier), and by at most 3.", "separate_reactants": {"about": "The zero of every level is the cluster alone at 1 mol/L, and the etchant together with its waters at 1 mol/L, each in the continuum. The etchant's waters are arranged as in a further search, for forms with fewer hydrogen bonds, whose softer vibrations lower the free energy. ", "cluster": {"centre": "Si2", "centre's_charge": 2.09, "centre's_neighbours": [{"atoms": "Si2–O5", "group": "O(Si), which leaves", "length_ang": 1.585, "bond_order": 0.78, "charge": -1.02, "hydrogen_bonds_accepted": 0}, {"atoms": "Si2–O1", "group": "OH", "length_ang": 1.609, "bond_order": 0.79, "charge": -0.91, "hydrogen_bonds_accepted": 0, "angle_from_the_leaving_atom": 111}, {"atoms": "Si2–F3", "group": "F", "length_ang": 1.598, "bond_order": 0.64, "charge": -0.58, "hydrogen_bonds_accepted": 0, "angle_from_the_leaving_atom": 110}, {"atoms": "Si2–F4", "group": "F", "length_ang": 1.598, "bond_order": 0.64, "charge": -0.58, "hydrogen_bonds_accepted": 0, "angle_from_the_leaving_atom": 110}], "highest_filled_eV": -11.554, "lowest_empty_eV": 0.622, "imaginary_modes_counted_as_real_per_cm": ["61i"]}, "etchant_with_its_waters": {"molecules": "OH⁻ + 6 H₂O", "highest_filled_eV": -10.06}}, "mechanism": "associative: the centre takes a new group, and the bond breaks afterwards", "lowest_path_found": [{"point": "the reactants' complex", "molecules": "Si₂H₃O₂F₂⁻ + 7 H₂O", "free_energy_at_25_C_kJ_per_mol": {"ωB97M-V": -31.5, "PBE0-D3(BJ)": -33.0, "r²SCAN-D4": -34.6, "LC-ωPBE-D3(BJ)": -25.6, "ωB97M-V in C-PCM": -35.5}, "energy_without_thermal_terms_by_ωB97M-V_kJ_per_mol": -112.9, "centre": "Si2", "centre's_charge": 1.99, "centre's_neighbours": [{"atoms": "Si2–O5", "group": "O(Si), which leaves", "length_ang": 1.62, "bond_order": 0.72, "charge": -1.03, "hydrogen_bonds_accepted": 0}, {"atoms": "Si2–O1", "group": "O", "length_ang": 1.564, "bond_order": 1.0, "charge": -1.05, "hydrogen_bonds_accepted": 3, "angle_from_the_leaving_atom": 117}, {"atoms": "Si2–F3", "group": "F", "length_ang": 1.618, "bond_order": 0.61, "charge": -0.59, "hydrogen_bonds_accepted": 0, "angle_from_the_leaving_atom": 106}, {"atoms": "Si2–F4", "group": "F", "length_ang": 1.617, "bond_order": 0.61, "charge": -0.59, "hydrogen_bonds_accepted": 0, "angle_from_the_leaving_atom": 105}], "imaginary_modes_counted_as_real_per_cm": ["8i"]}, {"point": "saddle 1", "what": "Between the two ends of its descents, Si2–O10 forms.", "unstable_mode_per_cm": "115i", "that_mode_mostly_changes": ["Si2–O10"], "free_energy_at_25_C_kJ_per_mol": {"ωB97M-V": 3.7, "PBE0-D3(BJ)": 6.5, "r²SCAN-D4": 1.8, "LC-ωPBE-D3(BJ)": 9.5, "ωB97M-V in C-PCM": 0.9}, "energy_without_thermal_terms_by_ωB97M-V_kJ_per_mol": -77.9, "centre": "Si2", "centre's_charge": 1.93, "centre's_neighbours": [{"atoms": "Si2–O5", "group": "O(Si), which leaves", "length_ang": 1.648, "bond_order": 0.68, "charge": -1.02, "hydrogen_bonds_accepted": 0}, {"atoms": "Si2–O1", "group": "O", "length_ang": 1.588, "bond_order": 0.92, "charge": -1.04, "hydrogen_bonds_accepted": 3, "angle_from_the_leaving_atom": 121}, {"atoms": "Si2–F3", "group": "F", "length_ang": 1.685, "bond_order": 0.53, "charge": -0.63, "hydrogen_bonds_accepted": 0, "angle_from_the_leaving_atom": 95}, {"atoms": "Si2–F4", "group": "F", "length_ang": 1.631, "bond_order": 0.6, "charge": -0.6, "hydrogen_bonds_accepted": 0, "angle_from_the_leaving_atom": 116}, {"atoms": "Si2–O10", "group": "OH₂", "length_ang": 2.174, "bond_order": 0.26, "charge": -0.75, "hydrogen_bonds_accepted": 0, "angle_from_the_leaving_atom": 81}]}, {"point": "intermediate 1", "what": "an adduct", "molecules": "Si₂H₅O₃F₂⁻ + 6 H₂O", "free_energy_at_25_C_kJ_per_mol": {"ωB97M-V": 1.4, "PBE0-D3(BJ)": 4.2, "r²SCAN-D4": -1.9, "LC-ωPBE-D3(BJ)": 5.9, "ωB97M-V in C-PCM": -1.8}, "energy_without_thermal_terms_by_ωB97M-V_kJ_per_mol": -76.8, "centre": "Si2", "centre's_charge": 1.93, "centre's_neighbours": [{"atoms": "Si2–O5", "group": "O(Si), which leaves", "length_ang": 1.657, "bond_order": 0.67, "charge": -1.03, "hydrogen_bonds_accepted": 0}, {"atoms": "Si2–O1", "group": "O", "length_ang": 1.596, "bond_order": 0.89, "charge": -1.03, "hydrogen_bonds_accepted": 3, "angle_from_the_leaving_atom": 122}, {"atoms": "Si2–F3", "group": "F", "length_ang": 1.702, "bond_order": 0.51, "charge": -0.64, "hydrogen_bonds_accepted": 0, "angle_from_the_leaving_atom": 93}, {"atoms": "Si2–F4", "group": "F", "length_ang": 1.64, "bond_order": 0.58, "charge": -0.6, "hydrogen_bonds_accepted": 0, "angle_from_the_leaving_atom": 117}, {"atoms": "Si2–O10", "group": "OH₂", "length_ang": 2.028, "bond_order": 0.33, "charge": -0.73, "hydrogen_bonds_accepted": 0, "angle_from_the_leaving_atom": 83}]}, {"point": "saddle 2", "what": "Between the two ends of its descents, H18 moves from O7 to O11, H21 moves from O11 to O1 and H24 moves from O10 to O7.", "unstable_mode_per_cm": "925i", "that_mode_mostly_changes": ["O11–H18", "O7–H18"], "free_energy_at_25_C_kJ_per_mol": {"ωB97M-V": 13.6, "PBE0-D3(BJ)": 8.3, "r²SCAN-D4": -1.4, "LC-ωPBE-D3(BJ)": 11.6, "ωB97M-V in C-PCM": 10.8}, "energy_without_thermal_terms_by_ωB97M-V_kJ_per_mol": -54.3, "centre": "Si2", "centre's_charge": 1.96, "centre's_neighbours": [{"atoms": "Si2–O5", "group": "O(Si), which leaves", "length_ang": 1.656, "bond_order": 0.68, "charge": -1.03, "hydrogen_bonds_accepted": 0}, {"atoms": "Si2–O1", "group": "OH", "length_ang": 1.654, "bond_order": 0.71, "charge": -0.89, "hydrogen_bonds_accepted": 2, "angle_from_the_leaving_atom": 121}, {"atoms": "Si2–F3", "group": "F", "length_ang": 1.703, "bond_order": 0.51, "charge": -0.64, "hydrogen_bonds_accepted": 0, "angle_from_the_leaving_atom": 92}, {"atoms": "Si2–F4", "group": "F", "length_ang": 1.639, "bond_order": 0.59, "charge": -0.6, "hydrogen_bonds_accepted": 0, "angle_from_the_leaving_atom": 122}, {"atoms": "Si2–O10", "group": "OH₂", "length_ang": 1.836, "bond_order": 0.46, "charge": -0.76, "hydrogen_bonds_accepted": 0, "angle_from_the_leaving_atom": 87}], "other_changing_bonds": [{"atoms": "O7–H18", "length_ang": 1.192, "bond_order": 0.45}, {"atoms": "O7–H24", "length_ang": 1.404, "bond_order": 0.28}, {"atoms": "O10–H24", "length_ang": 1.077, "bond_order": 0.57}, {"atoms": "O11–H18", "length_ang": 1.233, "bond_order": 0.41}], "other_imaginary_modes_counted_as_real_per_cm": ["32i"]}, {"point": "intermediate 2", "what": "an adduct", "molecules": "Si₂H₅O₃F₂⁻ + 6 H₂O", "free_energy_at_25_C_kJ_per_mol": {"ωB97M-V": -54.0, "PBE0-D3(BJ)": -45.6, "r²SCAN-D4": -52.0, "LC-ωPBE-D3(BJ)": -44.4, "ωB97M-V in C-PCM": -57.2}, "energy_without_thermal_terms_by_ωB97M-V_kJ_per_mol": -147.9, "centre": "Si2", "centre's_charge": 1.93, "centre's_neighbours": [{"atoms": "Si2–O5", "group": "O(Si), which leaves", "length_ang": 1.666, "bond_order": 0.67, "charge": -1.03, "hydrogen_bonds_accepted": 0}, {"atoms": "Si2–O1", "group": "OH", "length_ang": 1.685, "bond_order": 0.68, "charge": -0.89, "hydrogen_bonds_accepted": 1, "angle_from_the_leaving_atom": 120}, {"atoms": "Si2–F3", "group": "F", "length_ang": 1.755, "bond_order": 0.45, "charge": -0.63, "hydrogen_bonds_accepted": 1, "angle_from_the_leaving_atom": 89}, {"atoms": "Si2–F4", "group": "F", "length_ang": 1.711, "bond_order": 0.48, "charge": -0.65, "hydrogen_bonds_accepted": 0, "angle_from_the_leaving_atom": 92}, {"atoms": "Si2–O7", "group": "OH", "length_ang": 1.667, "bond_order": 0.71, "charge": -0.9, "hydrogen_bonds_accepted": 1, "angle_from_the_leaving_atom": 119}]}, {"point": "saddle 3", "what": "Between the two ends of its descents, Si2–O5 breaks.", "unstable_mode_per_cm": "106i", "that_mode_mostly_changes": ["Si2–O5"], "free_energy_at_25_C_kJ_per_mol": {"ωB97M-V": 11.3, "PBE0-D3(BJ)": 8.9, "r²SCAN-D4": 0.4, "LC-ωPBE-D3(BJ)": 20.4, "ωB97M-V in C-PCM": 3.3}, "energy_without_thermal_terms_by_ωB97M-V_kJ_per_mol": -79.8, "centre": "Si2", "centre's_charge": 2.01, "centre's_neighbours": [{"atoms": "Si2–O5", "group": "O(Si), which leaves", "length_ang": 2.629, "bond_order": 0.13, "charge": -1.04, "hydrogen_bonds_accepted": 2}, {"atoms": "Si2–O1", "group": "OH", "length_ang": 1.613, "bond_order": 0.8, "charge": -0.91, "hydrogen_bonds_accepted": 1, "angle_from_the_leaving_atom": 82}, {"atoms": "Si2–F3", "group": "F", "length_ang": 1.607, "bond_order": 0.62, "charge": -0.57, "hydrogen_bonds_accepted": 0, "angle_from_the_leaving_atom": 77}, {"atoms": "Si2–F4", "group": "F", "length_ang": 1.625, "bond_order": 0.59, "charge": -0.61, "hydrogen_bonds_accepted": 0, "angle_from_the_leaving_atom": 176}, {"atoms": "Si2–O7", "group": "OH", "length_ang": 1.618, "bond_order": 0.79, "charge": -0.9, "hydrogen_bonds_accepted": 1, "angle_from_the_leaving_atom": 82}]}, {"point": "the products' complex", "molecules": "SiHO₂F₂⁻ + SiH₄O + 6 H₂O", "free_energy_at_25_C_kJ_per_mol": {"ωB97M-V": -27.9, "PBE0-D3(BJ)": -32.1, "r²SCAN-D4": -34.3, "LC-ωPBE-D3(BJ)": -21.2, "ωB97M-V in C-PCM": -32.0}, "energy_without_thermal_terms_by_ωB97M-V_kJ_per_mol": -114.0, "centre": "Si2", "centre's_charge": 1.99, "centre's_neighbours": [{"atoms": "Si2–O5", "group": "OH(Si), which leaves", "length_ang": 3.858, "bond_order": 0, "charge": -0.96, "hydrogen_bonds_accepted": 0}, {"atoms": "Si2–O1", "group": "OH", "length_ang": 1.627, "bond_order": 0.76, "charge": -0.93, "hydrogen_bonds_accepted": 1}, {"atoms": "Si2–F3", "group": "F", "length_ang": 1.616, "bond_order": 0.61, "charge": -0.6, "hydrogen_bonds_accepted": 0}, {"atoms": "Si2–F4", "group": "F", "length_ang": 1.62, "bond_order": 0.61, "charge": -0.59, "hydrogen_bonds_accepted": 0}, {"atoms": "Si2–O7", "group": "O", "length_ang": 1.571, "bond_order": 0.97, "charge": -1.04, "hydrogen_bonds_accepted": 3}]}], "barrier": {"at_25_C_kJ_per_mol": {"ωB97M-V": 65.3, "PBE0-D3(BJ)": 54.5, "r²SCAN-D4": 52.4, "LC-ωPBE-D3(BJ)": 64.8, "ωB97M-V in C-PCM": 60.5}, "range_over_the_methods_kJ_per_mol": 12.9, "that_range_as_percent_of_ωB97M-V's_barrier": 20, "by_ωB97M-V_it_runs": "from intermediate 2 to saddle 3", "its_parts_by_ωB97M-V_kJ_per_mol": {"energy_in_a_vacuum": 23.0, "the_continuum": 45.0, "zero_point_energy": -5.6, "thermal_enthalpy": -3.1, "minus_T_times_entropy": 5.8}, "the_same_rise_by_the_structures'_B3LYP-D4_kJ_per_mol": 53.7}, "rates": [{"celsius": 25, "barrier_by_ωB97M-V_kJ_per_mol": 65.3, "log10_of_the_rate_per_second_with_1_mol_per_L_of_etchant": {"ωB97M-V": 1.4, "PBE0-D3(BJ)": 3.2, "r²SCAN-D4": 3.6, "LC-ωPBE-D3(BJ)": 1.4, "ωB97M-V in C-PCM": 2.2}}, {"celsius": 80, "barrier_by_ωB97M-V_kJ_per_mol": 66.2, "log10_of_the_rate_per_second_with_1_mol_per_L_of_etchant": {"ωB97M-V": 3.1, "PBE0-D3(BJ)": 4.7, "r²SCAN-D4": 5.0, "LC-ωPBE-D3(BJ)": 3.1, "ωB97M-V in C-PCM": 3.8}}], "another_path": {"mechanism": "associative: the centre takes a new group, and the bond breaks afterwards", "points": ["the reactants' complex", "saddle 1", "intermediate 1", {"point": "saddle 4", "what": "Between the two ends of its descents, H21 moves from O11 to O1.", "unstable_mode_per_cm": "573i", "that_mode_mostly_changes": ["O11–H21", "O1–H21"], "free_energy_at_25_C_kJ_per_mol": {"ωB97M-V": 15.4, "PBE0-D3(BJ)": 11.6, "r²SCAN-D4": 3.1, "LC-ωPBE-D3(BJ)": 15.8, "ωB97M-V in C-PCM": 10.4}, "energy_without_thermal_terms_by_ωB97M-V_kJ_per_mol": -60.9, "note": "By ωB97M-V, with the thermal terms, it lies under a neighbouring minimum, and so is no barrier from that side.", "centre": "Si2", "centre's_charge": 1.94, "centre's_neighbours": [{"atoms": "Si2–O5", "group": "O(Si), which leaves", "length_ang": 1.659, "bond_order": 0.67, "charge": -1.03, "hydrogen_bonds_accepted": 0}, {"atoms": "Si2–O1", "group": "OH", "length_ang": 1.619, "bond_order": 0.82, "charge": -0.98, "hydrogen_bonds_accepted": 1, "angle_from_the_leaving_atom": 120}, {"atoms": "Si2–F3", "group": "F", "length_ang": 1.706, "bond_order": 0.51, "charge": -0.64, "hydrogen_bonds_accepted": 0, "angle_from_the_leaving_atom": 93}, {"atoms": "Si2–F4", "group": "F", "length_ang": 1.641, "bond_order": 0.59, "charge": -0.6, "hydrogen_bonds_accepted": 0, "angle_from_the_leaving_atom": 119}, {"atoms": "Si2–O10", "group": "OH₂", "length_ang": 1.916, "bond_order": 0.39, "charge": -0.73, "hydrogen_bonds_accepted": 0, "angle_from_the_leaving_atom": 85}], "other_changing_bonds": [{"atoms": "O1–H21", "length_ang": 1.15, "bond_order": 0.48}, {"atoms": "O11–H21", "length_ang": 1.281, "bond_order": 0.37}]}, {"point": "intermediate 3", "what": "an adduct", "molecules": "Si₂H₆O₃F₂ + OH⁻ + 5 H₂O", "free_energy_at_25_C_kJ_per_mol": {"ωB97M-V": 17.0, "PBE0-D3(BJ)": 13.5, "r²SCAN-D4": 5.5, "LC-ωPBE-D3(BJ)": 17.8, "ωB97M-V in C-PCM": 8.6}, "energy_without_thermal_terms_by_ωB97M-V_kJ_per_mol": -65.5, "centre": "Si2", "centre's_charge": 1.96, "centre's_neighbours": [{"atoms": "Si2–O5", "group": "O(Si), which leaves", "length_ang": 1.655, "bond_order": 0.68, "charge": -1.03, "hydrogen_bonds_accepted": 0}, {"atoms": "Si2–O1", "group": "OH", "length_ang": 1.636, "bond_order": 0.77, "charge": -0.94, "hydrogen_bonds_accepted": 1, "angle_from_the_leaving_atom": 121}, {"atoms": "Si2–F3", "group": "F", "length_ang": 1.7, "bond_order": 0.51, "charge": -0.64, "hydrogen_bonds_accepted": 0, "angle_from_the_leaving_atom": 92}, {"atoms": "Si2–F4", "group": "F", "length_ang": 1.639, "bond_order": 0.59, "charge": -0.6, "hydrogen_bonds_accepted": 0, "angle_from_the_leaving_atom": 120}, {"atoms": "Si2–O10", "group": "OH₂", "length_ang": 1.887, "bond_order": 0.41, "charge": -0.73, "hydrogen_bonds_accepted": 0, "angle_from_the_leaving_atom": 86}]}, {"point": "saddle 5", "what": "Between the two ends of its descents, H23 moves from O10 to O12 and H27 moves from O12 to O13.", "unstable_mode_per_cm": "933i", "that_mode_mostly_changes": ["O13–H27", "O12–H27"], "free_energy_at_25_C_kJ_per_mol": {"ωB97M-V": 14.3, "PBE0-D3(BJ)": 8.9, "r²SCAN-D4": -1.0, "LC-ωPBE-D3(BJ)": 13.4, "ωB97M-V in C-PCM": 6.2}, "energy_without_thermal_terms_by_ωB97M-V_kJ_per_mol": -59.7, "note": "By ωB97M-V, with the thermal terms, it lies under a neighbouring minimum, and so is no barrier from that side.", "centre": "Si2", "centre's_charge": 1.96, "centre's_neighbours": [{"atoms": "Si2–O5", "group": "O(Si), which leaves", "length_ang": 1.657, "bond_order": 0.68, "charge": -1.03, "hydrogen_bonds_accepted": 0}, {"atoms": "Si2–O1", "group": "OH", "length_ang": 1.652, "bond_order": 0.73, "charge": -0.92, "hydrogen_bonds_accepted": 1, "angle_from_the_leaving_atom": 121}, {"atoms": "Si2–F3", "group": "F", "length_ang": 1.705, "bond_order": 0.51, "charge": -0.64, "hydrogen_bonds_accepted": 0, "angle_from_the_leaving_atom": 92}, {"atoms": "Si2–F4", "group": "F", "length_ang": 1.64, "bond_order": 0.59, "charge": -0.6, "hydrogen_bonds_accepted": 0, "angle_from_the_leaving_atom": 121}, {"atoms": "Si2–O10", "group": "OH₂", "length_ang": 1.843, "bond_order": 0.45, "charge": -0.76, "hydrogen_bonds_accepted": 0, "angle_from_the_leaving_atom": 87}], "other_changing_bonds": [{"atoms": "O10–H23", "length_ang": 1.068, "bond_order": 0.58}, {"atoms": "O12–H23", "length_ang": 1.425, "bond_order": 0.26}, {"atoms": "O12–H27", "length_ang": 1.207, "bond_order": 0.44}, {"atoms": "O13–H27", "length_ang": 1.217, "bond_order": 0.43}]}, "intermediate 2", "saddle 3", "the products' complex"], "barrier_at_25_C_kJ_per_mol": {"ωB97M-V": 65.3, "PBE0-D3(BJ)": 54.5, "r²SCAN-D4": 52.4, "LC-ωPBE-D3(BJ)": 64.8, "ωB97M-V in C-PCM": 60.5}}, "net_reaction": {"about": "That bond's reaction with the neutral reagent, between separate molecules in the continuum with no explicit water, each at 1 mol/L but for water, which is pure. Against eight measured equilibria, ωB97M-V's net reactions are 28 kJ/mol (109%) too favourable for the four in which HF replaces a borate's OH, and 6 (47%) off on average for the rest.", "smiles": "O + O[Si](F)(F)O[SiH3] >> O[SiH3] + O[Si](O)(F)F", "free_energy_at_25_C_kJ_per_mol": {"ωB97M-V": 1.2, "PBE0-D3(BJ)": 1.5, "r²SCAN-D4": 0.1, "LC-ωPBE-D3(BJ)": 3.1, "CCSD(T)": 3.9, "ωB97M-V in C-PCM": 1.9}, "energy_without_thermal_terms_by_ωB97M-V_kJ_per_mol": 16.8}, "other_saddles_or_held_points": {"about": "These are the structures' own B3LYP-D4 energies, with no thermal terms, above the reactants' complex. None is on the paths above.", "list": [{"between": ["intermediate 2", "an adduct"], "is_a_saddle": true, "energy_kJ_per_mol": 38.2, "changing_bonds_ang": ["Si–O 2.58"]}, {"between": ["the products' complex", "an adduct"], "is_a_saddle": true, "energy_kJ_per_mol": 53.4, "changing_bonds_ang": ["Si–O 2.33"]}, {"between": ["the reactants' complex", "intermediate 2"], "is_a_saddle": true, "energy_kJ_per_mol": 60.9, "changing_bonds_ang": ["O–H 1.18", "Si–O 2.00", "O–H 1.25", "O–H 1.66"]}, {"between": ["an adduct", "an adduct"], "is_a_saddle": true, "energy_kJ_per_mol": 64.1, "changing_bonds_ang": ["O–H 1.22", "O–H 1.03", "O–H 1.52", "O–H 1.20"]}]}, "starts_in_the_search": 9339, "series": ["Si–OSiH₃, with OH or F on the centre, in which what changes is the number of F groups on the centre", "Si(OH)F₂–OSiH₃ with each etchant"], "structures_ang": {"the separate cluster": ["O -1.799 0.250 1.042", "Si -0.204 0.268 1.256", "F 0.288 1.692 1.790", "F 0.234 -0.749 2.408", "O 0.548 -0.094 -0.092", "Si 0.784 -0.392 -1.704", "H -2.414 0.453 1.764", "H -0.520 -0.711 -2.328", "H 1.712 -1.537 -1.819", "H 1.371 0.819 -2.318"], "the reactants' complex": ["O 0.216 1.267 0.607", "Si -0.734 2.440 0.195", "F -0.189 3.888 0.667", "F -2.172 2.369 0.931", "O -1.080 2.587 -1.380", "Si -0.627 2.393 -2.952", "O 2.825 1.085 1.104", "O -2.065 -1.169 -1.398", "O 1.208 -2.880 0.215", "O -0.474 -0.549 2.492", "O -1.524 -2.604 0.867", "O 0.598 -0.600 -1.316", "O 2.186 -1.354 2.347", "H -2.202 -3.256 1.097", "H 0.841 2.213 -3.042", "H -1.028 3.609 -3.697", "H -1.317 1.213 -3.519", "H 1.249 -1.108 2.536", "H -1.105 -0.916 -1.459", "H -2.531 -0.340 -1.212", "H 3.260 0.974 0.246", "H 0.266 -2.940 0.483", "H -0.277 0.140 1.806", "H -0.911 -1.274 1.995", "H 1.861 1.224 0.886", "H -1.855 -2.131 0.061", "H 0.892 -1.411 -0.841", "H 0.511 0.084 -0.602", "H 2.541 -0.543 1.915", "H 1.641 -2.409 0.966"], "saddle 1": ["O 0.738 -0.725 -0.015", "Si 1.187 0.698 -0.558", "F 1.639 0.318 -2.136", "F 2.676 1.248 -0.186", "O 0.081 1.842 -0.989", "Si -0.698 2.308 -2.359", "O -1.907 1.478 1.820", "O 0.096 -2.520 -1.842", "O 2.032 -2.058 1.819", "O 0.804 1.572 1.395", "O -1.807 -0.983 0.737", "O 2.127 0.181 3.345", "O -2.484 -1.574 -1.962", "H 1.558 -1.563 1.078", "H -1.735 3.291 -1.964", "H -1.353 1.151 -3.020", "H 0.238 2.947 -3.316", "H -2.003 0.587 1.387", "H 0.402 -1.859 -1.147", "H 0.101 -3.379 -1.394", "H -0.837 -0.898 0.508", "H 2.892 -2.310 1.451", "H 1.240 1.082 2.137", "H -0.167 1.570 1.590", "H -2.339 2.101 1.218", "H -2.224 -1.138 -0.138", "H 1.605 0.033 4.147", "H 2.145 -0.696 2.880", "H -1.566 -1.945 -2.003", "H -2.441 -0.758 -2.484"], "intermediate 1": ["O 0.542 -0.566 -0.766", "Si 1.030 0.948 -0.892", "F 1.547 0.927 -2.514", "F 2.547 1.324 -0.394", "O -0.020 2.205 -1.144", "Si -0.569 3.018 -2.464", "O -2.090 1.279 1.402", "O 0.316 -2.112 -2.904", "O 2.114 -2.249 0.522", "O 0.605 1.316 1.057", "O -1.646 -1.214 0.444", "O 1.440 -0.657 2.677", "O -1.039 -1.864 3.024", "H 3.005 -2.174 0.151", "H -1.613 3.958 -1.991", "H -1.168 2.095 -3.459", "H 0.518 3.794 -3.111", "H -2.125 0.373 1.004", "H 0.419 -1.509 -2.109", "H 0.181 -2.993 -2.527", "H -0.789 -0.977 -0.056", "H 1.548 -1.619 -0.020", "H 0.932 0.601 1.676", "H -0.375 1.377 1.208", "H -2.529 1.857 0.759", "H -2.184 -1.749 -0.157", "H 0.577 -1.073 2.913", "H 1.810 -1.266 1.994", "H -1.328 -1.683 2.095", "H -1.658 -1.369 3.580"], "saddle 2": ["O -0.409 -0.267 -0.990", "Si 0.265 1.243 -0.954", "F 1.126 0.922 -2.387", "F -0.532 2.453 -1.720", "O 1.662 1.525 -0.109", "Si 3.271 1.317 -0.386", "O -3.072 1.307 0.745", "O -0.766 -1.585 -3.386", "O 1.259 -2.340 -0.149", "O -0.647 1.760 0.554", "O -2.359 -0.995 0.581", "O 0.239 0.663 2.798", "O -0.365 -1.891 2.139", "H 0.745 -1.604 -0.552", "H 3.973 1.650 0.877", "H 3.757 2.217 -1.460", "H 3.571 -0.091 -0.748", "H -2.830 0.143 0.655", "H -0.627 -1.112 -2.531", "H -1.149 -2.437 -3.132", "H -1.168 -0.534 -0.369", "H 2.176 -2.027 -0.144", "H -0.276 1.382 1.408", "H -1.716 1.639 0.600", "H -3.556 1.564 -0.054", "H -2.986 -1.586 0.140", "H 1.199 0.755 2.897", "H 0.085 -0.305 2.614", "H -1.165 -1.632 1.602", "H 0.298 -2.133 1.458"], "intermediate 2": ["O 0.607 -0.750 1.905", "Si 1.491 0.213 0.842", "F 0.507 1.592 1.301", "F 2.418 -1.165 0.430", "O 2.837 1.025 1.395", "Si 4.432 0.643 1.508", "O 1.042 0.371 -0.755", "O -1.085 1.917 -1.663", "O -2.139 -0.472 -2.654", "O 0.020 -1.926 -1.898", "O -1.131 -2.538 0.582", "O -3.139 -0.706 -0.037", "O -2.154 1.732 0.941", "H -0.051 -0.255 2.414", "H 5.027 0.365 0.177", "H 5.119 1.820 2.096", "H 4.655 -0.527 2.393", "H -0.373 -2.301 -1.075", "H -1.599 2.002 -0.834", "H 0.345 1.031 -0.982", "H -1.496 1.151 -2.123", "H -1.361 -1.076 -2.511", "H 0.496 -1.130 -1.561", "H -2.522 -0.712 -3.511", "H -0.488 -1.996 1.090", "H -2.920 -0.617 -0.991", "H -2.842 0.142 0.360", "H -1.883 -1.920 0.420", "H -2.601 2.372 1.515", "H -1.214 1.716 1.226"], "saddle 3": ["O -0.336 -2.050 0.382", "Si -1.730 -1.241 0.457", "F -2.460 -1.267 1.889", "F -2.706 -2.264 -0.342", "O -0.272 0.400 1.903", "Si -0.617 0.534 3.476", "O -1.974 0.107 -0.402", "O -0.504 2.263 0.212", "O -0.933 -0.095 -3.091", "O 1.873 -0.864 1.171", "O 0.872 -2.063 -2.255", "O 0.851 1.869 -2.159", "O 2.602 -0.041 -1.396", "H 0.528 -1.656 0.716", "H -0.544 -0.773 4.197", "H -1.979 1.093 3.734", "H 0.341 1.446 4.178", "H -1.504 0.957 -0.190", "H -0.958 3.041 0.568", "H -0.330 1.627 0.999", "H -0.315 -0.840 -2.901", "H -1.457 -0.024 -2.268", "H 1.178 -0.219 1.505", "H 2.199 -0.500 0.318", "H 0.426 -2.248 -1.406", "H 1.582 -1.428 -2.007", "H 0.403 2.106 -1.314", "H 0.218 1.250 -2.592", "H 2.043 0.729 -1.689", "H 3.505 0.149 -1.692"], "the products' complex": ["O 0.499 -2.790 -0.356", "Si -0.591 -2.392 0.784", "F -1.929 -3.185 0.345", "F -0.188 -3.157 2.154", "O -2.361 0.530 2.577", "Si -1.917 2.111 2.690", "O -0.832 -0.858 1.019", "O 1.327 0.705 1.071", "O -1.517 0.511 -1.254", "O 2.617 -1.198 -0.516", "O -0.418 -1.467 -2.866", "O 1.924 0.090 -2.873", "O 0.833 2.085 -1.224", "H 1.331 -2.227 -0.416", "H -1.847 2.761 1.355", "H -0.589 2.268 3.344", "H -2.942 2.795 3.514", "H -1.788 -0.063 1.991", "H 1.497 1.037 1.964", "H 0.506 0.136 1.130", "H -1.320 0.034 -0.410", "H -0.799 1.176 -1.315", "H 2.477 -0.765 -1.394", "H 2.348 -0.504 0.127", "H -0.126 -2.084 -2.168", "H -0.895 -0.761 -2.364", "H 1.592 0.887 -2.404", "H 1.118 -0.463 -2.996", "H 0.923 3.048 -1.182", "H 1.069 1.743 -0.326"], "saddle 4": ["O 0.683 -1.112 -0.493", "Si 1.571 0.242 -0.481", "F 2.469 -0.164 -1.874", "F 2.963 0.302 0.386", "O 0.987 1.632 -1.174", "Si 1.060 2.301 -2.675", "O -1.836 0.707 1.064", "O -1.058 -1.072 -2.568", "O -2.617 0.971 -1.600", "O 0.783 0.901 1.137", "O -1.043 -1.809 1.069", "O 1.524 -0.280 3.377", "O 0.094 -2.558 3.285", "H -2.369 1.798 -2.039", "H 0.590 1.361 -3.721", "H 2.439 2.741 -3.000", "H 0.169 3.487 -2.663", "H -1.697 -0.287 1.089", "H -0.367 -1.132 -1.855", "H -0.571 -0.820 -3.367", "H -0.118 -1.429 0.268", "H -2.051 0.274 -2.017", "H 1.055 0.443 1.991", "H -0.226 0.928 1.118", "H -2.132 0.885 0.141", "H -1.569 -2.480 0.612", "H 0.996 -1.123 3.438", "H 1.262 0.245 4.148", "H -0.404 -2.321 2.432", "H -0.587 -2.633 3.970"], "intermediate 3": ["O 1.056 -1.181 -0.368", "Si 1.780 0.268 -0.604", "F 2.490 -0.220 -2.069", "F 3.267 0.509 0.040", "O 0.968 1.513 -1.330", "Si 0.758 2.023 -2.882", "O -1.438 1.280 1.052", "O -1.038 -1.558 -2.067", "O -2.340 0.788 -1.504", "O 1.143 0.988 1.020", "O -2.166 -1.003 2.352", "O 1.701 -0.479 3.119", "O 0.143 -2.030 1.826", "H -3.289 0.594 -1.508", "H 0.207 0.949 -3.743", "H 2.038 2.499 -3.460", "H -0.199 3.154 -2.843", "H -1.761 0.494 1.564", "H -0.241 -1.478 -1.482", "H -0.685 -1.555 -2.970", "H 0.670 -1.505 0.550", "H -1.903 -0.066 -1.750", "H 1.396 0.499 1.866", "H 0.133 1.121 1.037", "H -1.775 1.134 0.134", "H -2.234 -0.913 3.314", "H 1.083 -1.192 2.711", "H 1.260 -0.172 3.925", "H -1.275 -1.473 2.184", "H 0.251 -2.989 1.887"], "saddle 5": ["O 1.059 -1.204 -0.392", "Si 1.774 0.271 -0.599", "F 2.446 -0.218 -2.087", "F 3.286 0.484 0.001", "O 0.955 1.518 -1.318", "Si 0.750 2.045 -2.864", "O -1.430 1.264 1.055", "O -1.043 -1.545 -2.111", "O -2.340 0.798 -1.509", "O 1.179 0.931 1.016", "O -2.211 -1.035 2.348", "O 1.698 -0.438 3.028", "O 0.204 -2.011 1.968", "H -3.289 0.606 -1.515", "H 0.193 0.986 -3.739", "H 2.034 2.522 -3.435", "H -0.199 3.182 -2.814", "H -1.767 0.483 1.560", "H -0.251 -1.486 -1.522", "H -0.685 -1.522 -3.011", "H 0.704 -1.489 0.507", "H -1.905 -0.053 -1.769", "H 1.435 0.402 1.908", "H 0.181 1.086 1.036", "H -1.770 1.127 0.137", "H -2.357 -0.943 3.301", "H 0.956 -1.283 2.590", "H 1.285 -0.061 3.818", "H -1.314 -1.482 2.258", "H 0.422 -2.935 2.155"]}, "run_times": ["search by a learned potential (OrbMol-v2) plus a model of solvation (30 atoms): 679 s on 32 vCPUs (AMD EPYC).", "convergence of saddles, with the descents to their ends, by B3LYP-D4 in C-PCM water, in PySCF, 10 runs (30 atoms): 471 to 1,256 s each on 16 vCPUs (AMD EPYC, Intel Xeon).", "relaxation of the lowest candidates by B3LYP-D4 in C-PCM water, in PySCF, 5 runs (30 atoms): 475 to 664 s each on 16 vCPUs (AMD EPYC, Intel Xeon).", "vibrations by B3LYP-D4 in C-PCM water, in PySCF, 10 runs (30 atoms): 509 to 1,077 s each on 32 vCPUs (AMD EPYC, Intel Xeon).", "def2-TZVPD single points in PySCF, in four functionals in SMD water, and in ωB97M-V also in C-PCM and a vacuum, 11 runs (30 atoms): 500 to 1,498 s each on 8 vCPUs (AMD EPYC, Intel Xeon).", "search by a learned potential (OrbMol-v2) plus a model of solvation, 4 runs (3 to 10 atoms): 10 to 237 s each on 4 vCPUs (AMD EPYC, Intel Xeon).", "relaxation of the lowest candidates by B3LYP-D4 in C-PCM water, in PySCF, 5 runs (3 to 20 atoms): 17 to 294 s each on 4 vCPUs (AMD EPYC).", "vibrations by B3LYP-D4 in C-PCM water, in PySCF, 4 runs (3 to 10 atoms): 7 to 150 s each on 4 vCPUs (AMD EPYC, Intel Xeon).", "search by a learned potential (OrbMol-v2) plus a model of solvation (20 atoms): 803 s on 16 vCPUs (AMD EPYC).", "vibrations by B3LYP-D4 in C-PCM water, in PySCF (20 atoms): 323 s on 16 vCPUs (AMD EPYC).", "def2-TZVPD single points in PySCF, in four functionals in SMD water, and in ωB97M-V also in C-PCM and a vacuum, 5 runs (3 to 20 atoms): 18 to 290 s each on 4 vCPUs (AMD EPYC, Intel Xeon)."]}